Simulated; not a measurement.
{"formula": "OsTe2", "space_group": "Pa-3", "property": "relaxed structure and ground state", "method": {"name": "BLYP", "program": "dft", "in_general": "The crystal is relaxed with density functional theory in a plane-wave PAW code, using BLYP, a GGA functional, with spin. DFT starts from a learned potential's guess (PET-MAD or PET-OMat) where that lies near the starting structure, and from the starting structure too where the guess goes far. A few collinear magnetic orders are tried wherever a moment survives, and the relaxation keeps the starting symmetry unless such an order lowers it. All this is at 0 K, for perfectly ordered crystals, without zero-point energy, spin–orbit coupling, a Hubbard U or long-range dispersion forces."}, "values": {"volume_Å3_per_atom": 24.11, "density_g_per_cm3": 10.22, "formation_energy_eV_per_atom": 0.055, "band_gap_eV": 0.0, "magnetic_order": "none"}, "structure": {"cell": {"a": 6.614}, "sites": [["Os", "4a", 0, 0, 0], ["Te", "8c", 0.3725, 0.3725, 0.3725]], "relaxed_in": "BLYP", "starting_structure": "a measured one from the Crystallography Open Database", "before_relaxation": {"space_group": "Pa-3", "cell": {"a": 6.397}, "sites": [["Os", "4a", 0, 0, 0], ["Te", "8c", 0.3729, 0.3729, 0.3729]]}}, "measured": ["Measured at an unlisted temperature: a = 6.397 Å (Stingl et al., Zeitschrift für Kristallographie 202, 163, 1992; COD 8104490). The relaxed volume is 10.5% larger. In the measured cell, the relaxed fractional coordinates put every atom within 0.01 Å of its measured place."], "notes_on_the_results": {"notes": ["Relaxed OsTe₂: space group Pa-3, 12 atoms in the primitive cell, 24.11 Å³ per atom, 10.22 g/cm³", "Neighbours: Os has 6 Te at 2.74 Å [OsTe₆ octahedron, angles 85 to 95°]. Te has 3 Os at 2.74 Å and 1 Te at 2.92 Å.", "Formation energy: 0.055 eV per atom, from hcp Os (space group P6_3/mmc) and trigonal Te (space group P3_121).", "Magnetism: no moments. No lower state came from starting with parallel spins.", "Band gap (BLYP): none, as the valence and conduction bands overlap, by at least 0.03 eV. The density of states at the Fermi level, averaged over about 0.1 eV, is 0.03 per eV per atom."]}, "run_times": {"this_calculation": ["BLYP single point, 5 runs (12 atoms): from 4 s (108 k-points, light settings) to 13 s (432 k-points) on 4 vCPUs (AMD EPYC), summing to 42 s.", "BLYP relaxation (12 atoms, 128 k-points, 6 steps): 12 s on 4 vCPUs (AMD EPYC).", "BLYP single point with band energies, 2 runs (12 atoms, 250 k-points): 8 s (bands at 9 k-points) and 17 s (bands at 58 k-points) on 4 vCPUs (AMD EPYC).", "BLYP single point with band energies (12 atoms, 250 k-points, bands at 163 k-points): 22 s on 16 vCPUs (Intel Xeon).", "Together these used 11 vCPU-minutes."]}}